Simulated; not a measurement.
{"formula": "Mn6BP", "space_group": "C2", "property": "altermagnetism and spin splitting", "method": {"name": "r²SCAN", "program": "dft", "known_error": "Its classing of a given order agreed with a second analysis for all 137 antiferromagnets in our tests, so it is as sure as the calculated order and structure."}, "notes": ["The remaining notes are on the crystal's structure and ground state.", "r²SCAN can give a metal moments that are too large, or that the real one lacks, and can choose the wrong order.", "r²SCAN's large moments on Mn made several metals' volumes over 5% too large in our tests."], "structure": {"cell": {"a": 12.853, "b": 4.452, "c": 8.982, "beta": 133.79}, "sites": [["Mn", "4c", 0.0326, 0, 0.3899], ["Mn", "4c", 0.0749, 0.239, 0.9557], ["Mn", "4c", 0.104, 0.7586, 0.1921], ["Mn", "4c", 0.1316, 0.4891, 0.657], ["Mn", "4c", 0.163, 0.7383, 0.9453], ["Mn", "4c", 0.2126, 0.2596, 0.3886], ["B", "4c", 0.047, 0.5127, 0.3452], ["P", "4c", 0.2039, 0.99, 0.7524]], "relaxed_in": "r²SCAN", "starting_structure": "a calculated one from the Materials Project"}, "values": {"is_altermagnet": false, "largest_spin_moment_within_a_sphere_μB": 3.28, "best_other_order_less_best_altermagnet_meV_per_magnetic_atom": -60}, "ground_state": {"method": "r²SCAN", "program": "dft", "energy_above_hull_meV_per_atom": 69, "magnetic_order": "antiferromagnetic"}, "notes_on_the_results": {"notes": ["In the calculated order, spins are opposed in all of the Mn4–Mn4 pairs at 2.49 Å and in none of the Mn1–Mn5 pairs at 2.50 Å. An element's sites are numbered as they come in the structure. The real crystal's pattern can be another.", "It isn't an altermagnet, since a translation takes one spin's atoms to the other's, which makes the two spins' bands the same at every k-point. Of the orders that were searched, the best altermagnet lies 60 meV per Mn higher. That compares the best order of each sort on the structure and k-points of the search's rougher runs, and so leaves out what each gains by relaxing."]}}